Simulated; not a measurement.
{"material": "amorphous Si₉₃Sr₇ oxynitride with 67% N", "nominal_atomic_percent": {"N": 39.6, "O": 19.51, "Si": 38.03, "Sr": 2.86}, "how_its_cells_were_made": "The learned potential PET-MAD-S 1.6 cooled 6 melts of about 100 atoms (starting temperature 3700 to 4400 K) at 82 to 97 K/ps, with its pressure corrected to DFT's, to 45% of their starting temperature, and then to 300 K in a few ps. VASP, in r²SCAN+rVV10 without spin, then relaxed each glass's atoms and volume at 0 K. Springs kept the hot anions from pairing. So fast a quench leaves more disorder than a real glass has, and the composition may really crystallise or unmix.", "cells": 6, "density": {"method": "The volume that VASP's r²SCAN+rVV10 gave after the learned potential's quench.", "known_error": "It was 4% from the measured density (root mean square) in 45 oxide glasses and dense films.", "g_per_cm3": 3.07}, "thermal_conductivity": {"method": "Calculated by the harmonic theory of Allen and Feldman, in r²SCAN+rVV10 without spin, by our plane-wave PAW DFT code. That relaxed each cell's atoms again at its volume, to 0.003 eV/Å, and found its force constants by perturbation theory, at 500 eV and Γ. They were interpolated to 4×4×4 wavevectors, with the long-ranged forces of the Born charges. A mode's diffusivity sums its couplings to the others by the heat flux, and we gave that sum's delta function a Gaussian's standard deviation of 1.7 meV, which is four spacings of the lower half of the modes. The modes have Bose–Einstein statistics, and the structure is frozen at every temperature. Anharmonicity, the long free paths of sound waves, any electrons' heat and a film's interfaces are left out.", "known_error": "It usually reads low, and it failed its check on films. For about 55 bulk oxide glasses at room temperature, it gave a median 0.8 of the measured value, and 0.65 to 1.1 for eight in ten. About a quarter of those were measured as diffusivities, which we multiplied by our own heat capacities. For 19 oxide and nitride films the median was 0.8 too, but that range was 0.5 to 1.6, and it predicted the changes between one laboratory's films no better than assuming none. In–Zn and In–Ga–Zn oxides read 0.45 to 0.75, and no oxide of Hf or Zr could be checked. Other temperatures are nearly unchecked, and the cold values can be much lower still, as Si₃N₄'s was at 100 K.", "numerical_tests": "In tests on three to fourteen oxide cells each, other k-points, a higher cutoff or HSE06 moved the value at 300 K by under 2%. Twice the atoms moved Al₂O₃'s by 2%, and SiO₂'s by −1 ± 8%. VASP's force constants, with our own sum, agreed within 3% in two cells.", "at_300_k_w_per_m_k": 1.14, "its_standard_error_over_the_cells": 0.03, "by_cell_at_300_k_w_per_m_k": {"1": 1.22, "2": 1.11, "3": 1.22, "4": 1.19, "5": 1.08, "6": 1.03}, "thermal_diffusivity_at_300_k_mm2_per_s": 0.566, "by_temperature_w_per_m_k": {"100 K": 0.425, "150 K": 0.683, "200 K": 0.88, "250 K": 1.03, "300 K": 1.14, "400 K": 1.29, "500 K": 1.39, "600 K": 1.45}}, "minimum_thermal_conductivity": {"method": "Cahill and Pohl's formula, for comparison, with the speeds of sound from Voigt's averages of VASP's r²SCAN+rVV10 elastic constants. For those a learned potential proposed how the ions follow a strain.", "known_error": "For about 75 oxides and nitrides, the value at 300 K was a median 1.0 times the measured one, and 0.7 to 1.6 for eight in ten. Such cells' Young's moduli average about a fifth under the measured ones, so the speeds are probably a tenth low.", "longitudinal_and_transverse_speeds_km_per_s": [8.53, 4.89], "at_300_k_w_per_m_k": 1.4, "at_high_temperature_w_per_m_k": 2.0}, "thermodynamics": {"method": "Our harmonic sums over the same r²SCAN+rVV10 modes of our DFT code, at constant volume.", "known_error": "They weren't checked against measurements. They leave out anharmonicity, expansion, the glass transition and the configurational entropy.", "heat_capacity_j_per_g_k": {"100 K": 0.186, "150 K": 0.326, "200 K": 0.453, "250 K": 0.564, "300 K": 0.657, "400 K": 0.797, "500 K": 0.89, "600 K": 0.953}, "vibrational_entropy_at_300_k_j_per_k_and_mole_of_atoms": 11.7, "zero_point_energy_mev_per_atom": 106.0}, "vibrations": {"method": "Our sums over the same harmonic r²SCAN+rVV10 modes and Allen–Feldman diffusivities of our DFT code, with the cells pooled. A participation ratio is 1 where all atoms share a mode's energy equally.", "known_error": "They weren't checked against measurements. In four cells of various glasses, VASP's wavenumbers agreed within about 5 cm⁻¹ (root mean square). So small a cell describes the lowest band poorly, and overstates a localised mode's participation ratio.", "columns": ["per cent of the modes", "their mean diffusivity in mm²/s", "per cent of the conductivity at 300 K", "their mean participation ratio at Γ", "per cent of the infrared intensity at Γ, by the Born charges of every cell"], "by_wavenumber_per_cm": {"0 to 100": [2.6, 1.025, 8.0, 0.06, 0.2], "100 to 200": [9.1, 0.745, 19.8, 0.35, 0.8], "200 to 300": [11.7, 0.71, 22.7, 0.48, 1.3], "300 to 400": [13.3, 0.634, 20.5, 0.48, 3.6], "400 to 500": [12.0, 0.512, 13.1, 0.47, 7.0], "500 to 600": [7.8, 0.417, 5.8, 0.42, 5.8], "600 to 700": [7.8, 0.347, 4.0, 0.36, 5.3], "700 to 800": [8.0, 0.213, 2.0, 0.28, 14.4], "800 to 900": [8.4, 0.211, 1.6, 0.24, 23.6], "900 to 1000": [7.9, 0.235, 1.3, 0.21, 18.5], "1000 to 1100": [6.2, 0.256, 0.8, 0.17, 10.6], "1100 to 1200": [3.8, 0.221, 0.3, 0.1, 6.0], "1200 to 1300": [1.3, 0.103, 0.0, 0.03, 2.3], "1300 to 1400": [0.1, 0.06, 0.0, 0.02, 0.2], "1400 to 1500": [0.1, 0.021, 0.0, 0.02, 0.4]}}, "dielectric_response": {"method": "Perturbation theory in r²SCAN+rVV10 by our DFT code, on a shifted 2×2×2 mesh, with the ions' part from the harmonic modes at Γ. One soft mode can dominate that part in a cell, so these are medians over every cell.", "known_error": "These weren't themselves checked against measurements. In 356 oxide cells both constants were a median 2% above those of a method in VASP, whose static constant erred by about 25% against measured oxides. That one was 1.6 to 1.8 times too high for five of nine films with much La or Zr, and only 0.4 to 0.6 of the four highest measured constants, those of Nb₂O₅, SrTa₂O₆, LaLuO₃ and a bismuth borate.", "electronic_dielectric_constant": 3.52, "static_dielectric_constant": 7.81, "mean_born_charges_e": {"N": -2.33, "O": -1.98, "Si": 3.25, "Sr": 2.54}}, "run_times": ["r²SCAN+rVV10 relaxation, perturbation theory with a field and Allen–Feldman sums in our DFT code, 6 runs (98 to 101 atoms): 238 to 425 s each on 16 vCPUs (AMD EPYC)."]}